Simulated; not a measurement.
{"formula": "CdGa4As4S", "space_group": "R3m", "property": "elastic stiffness", "method": {"name": "r²SCAN, from the stresses under strains of about 1% with the atoms relaxed, at 0 K", "program": "dft", "known_error": "In our tests of r²SCAN on semiconductors and insulators without moments, the bulk modulus was typically 6% from the measured one (167 crystals), and the shear modulus 4%, mostly too high (57)."}, "notes": ["The constants are the independent ones, in Voigt's notation, with x along a and y in the plane of a and b.", "The first three moduli are a polycrystal's, as Hill's means of Reuss's and Voigt's bounds, and they give the sound speeds and the Debye temperature. The hydrostatic bulk modulus is a single crystal's, in the limit of zero pressure. The minimum conductivity is Cahill's estimate of what vibrations alone would carry in the same solid fully disordered, at high temperature, and isn't the crystal's.", "An elastically stable crystal can still have unstable vibrations."], "values": {"bulk_modulus_GPa": 69.6, "shear_modulus_GPa": 39.7, "young_modulus_GPa": 100, "poisson_ratio": 0.26, "elastically_stable": true, "elastic_constants_GPa": {"C11": 130, "C12": 41.0, "C13": 34.8, "C33": 145, "C44": 33.2, "C14": -10.9}, "density_g_per_cm3": 5.17, "hydrostatic_bulk_modulus_GPa": 69.6, "bulk_modulus_bounds_GPa": [69.6, 69.6], "shear_modulus_bounds_GPa": [37.7, 41.8], "universal_anisotropy_index": 0.55, "bulk_over_shear_modulus": 1.75, "young_moduli_along_x_y_z_GPa": [107, 107, 131], "linear_compressibilities_along_x_y_z_per_TPa": [4.93, 4.93, 4.53], "longitudinal_sound_speed_km_per_s": 4.87, "transverse_sound_speed_km_per_s": 2.77, "mean_sound_speed_km_per_s": 3.08, "debye_temperature_K": 322, "minimum_lattice_thermal_conductivity_W_per_m_K": 0.71}, "structure": {"cell": {"a": 4.02, "c": 49.759}, "sites": [["Cd", "3a", 0, 0, 0], ["Ga", "3a", 0, 0, 0.1997], ["Ga", "3a", 0, 0, 0.4016], ["Ga", "3a", 0, 0, 0.5984], ["Ga", "3a", 0, 0, 0.8006], ["As", "3a", 0, 0, 0.0521], ["As", "3a", 0, 0, 0.2492], ["As", "3a", 0, 0, 0.4512], ["As", "3a", 0, 0, 0.8502], ["S", "3a", 0, 0, 0.6448]], "relaxed_in": "r²SCAN", "starting_structure": "a calculated one from the Materials Project"}, "ground_state": {"method": "r²SCAN", "program": "dft", "energy_above_hull_meV_per_atom": 7, "magnetic_order": "none"}, "notes_on_the_results": {"notes": ["The remaining notes are on the crystal's structure and ground state.", "At its size, the gap in r²SCAN is typically 20 to 40% too narrow, by our tests, and can be under half the real one."]}, "run_times": {"this_property": ["r²SCAN relaxation in a fixed cell for the elastic constants, 5 runs (10 atoms, 200 k-points): from 31 s to 77 s (both of those: 5 steps) on 16 vCPUs, summing to 4.5 min."]}}